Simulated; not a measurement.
{"formula": "Y3Cu2Ag", "space_group": "P4/mmm", "property": "optical response and colour of a metal", "method": {"name": "r²SCAN", "program": "dft", "known_error": "In our tests on 21 metals, its reflectance near 633 nm missed the measured one by 4 percentage points in the median, but by 19 to 28 in copper, TiN and AuAl₂, and in an earlier test by 38 in VN."}, "notes": ["The spectrum is that of independent particles, without local fields or spin–orbit coupling. The free electrons' damping isn't calculated, but taken as 0.1 eV. The transitions between bands are smeared by 0.1 eV, and their lifetimes, which would smooth peaks and dips, are left out.", "A reflectance is a flat surface's at normal incidence, and the colour is that of its mirror reflection in daylight. They and ε are means over polarisations. The film is free-standing and has that mean ε, and the sunlight is AM1.5G. The sphere is far smaller than the wavelength, and a value for a range is a mean over photon energy.", "r²SCAN puts the filled d bands of Cu too high, so any transitions from them begin too low, in a true metal by some tenths of an eV.", "The lowest plasmon is taken as the first energy at which ε₁ rises through zero with an ε₂ under 2, or under 5 if that zero is sharp. The strongest peak of energy loss can lie far higher. Over 8 eV ε₁ often grazes zero, so the plasmon can be many eV wide, and another zero could have counted. Its energy hasn't been tested against measurement."], "values": {"unscreened_plasma_energy_of_free_electrons_eV": 4.86, "least_unscreened_plasma_energy_over_polarisations_eV": 4.64, "polarisation_of_plasmon_and_onset": "none, as they are those of the mean ε", "lowest_plasmon_eV": 11.83, "interband_onset_eV": null, "reflectance_percent": {"450 nm": 35, "550 nm": 39, "633 nm": 50, "650 nm": 53}, "permittivity_at_633_nm": {"ε1": -3.5, "ε2": 6.4}, "interband_ε2": {"0.5 eV": 57, "0.75 eV": 50, "1 eV": 30, "1.25 eV": 13, "1.5 eV": 7.3, "2 eV": 6.2, "3 eV": 5.9, "5 eV": 7.3}, "plasmonic_quality_−ε1/ε2_at_633_nm": 0.54, "colour_CIELAB": {"L*": 70, "a*": 4, "b*": 8, "C*": 9}, "sunlight_absorbed_by_an_opaque_piece_percent": 38, "daylight_through_a_10_nm_film_percent": 50, "width_of_hyperbolic_range_eV": 0.0, "absorption_of_a_small_sphere_in_water_um2_per_um3": {"400 to 700 nm": 32, "700 to 1350 nm": 6.6}, "mean_interband_ε2_from_800_to_2500_nm": 30}, "structure": {"cell": {"a": 3.507, "c": 10.621}, "sites": [["Y", "1a", 0, 0, 0], ["Y", "2g", 0, 0, 0.3218], ["Cu", "2h", 0.5, 0.5, 0.162], ["Ag", "1d", 0.5, 0.5, 0.5]], "relaxed_in": "r²SCAN", "starting_structure": "a calculated one from the Alexandria database"}, "ground_state": {"method": "r²SCAN", "program": "dft", "energy_above_hull_meV_per_atom": 17, "magnetic_order": "none"}, "notes_on_the_results": {"notes": ["The free electrons' plasma energy is 4.86 eV (5.0 across c and 4.6 along c). The mean ε₁ first rises through zero at 2.72 eV, but with an ε₂ of 6.6 that is too damped to count as a plasmon. The lowest zero that is sharp, or has little loss, is the plasmon at 11.83 eV.", "Up to 8 eV, the mean ε₂ of the transitions between bands has local peaks of 7.3 at 2.4 eV and 9.9 at 4.4 eV. It is already over 1 at 0.3 eV, the lowest energy that is looked at, so no onset is given. A clear window, in which it stays under 1 just above the plasmon, is looked for only where the plasmon lies under 5 eV.", "At 633 nm, depending on the polarisation, it reflects 49% across c and 52% along c, a contrast of 2 points by the unrounded values.", "Between 0.5 and 5 eV, a small sphere of it in water absorbs with its most prominent peak at 2.80 eV, where its cross-section for each volume is 34 μm² per μm³ and ε is 0.23 + 6.3i for the polarisation that absorbs most. By 5 eV that cross-section has risen further, to 70. The sphere's plasmon needs ε₁ near −3.5 and a small ε₂.", "From 4.35 eV to 4.52 eV, ε₁ is negative for one polarisation and positive for another. But to count as hyperbolic it has to be larger in size than ε₂ in both, and no such range is 0.05 eV wide. Within that stretch it comes nearest at 4.40 eV, where ε is 1.3 + 10i across c and −0.31 + 9.5i along c."]}, "run_times": {"this_property": ["r²SCAN single point with independent-particle optics (6 atoms, 432 k-points, 101 bands, k·p interpolation between the k-points): 59 s on 4 vCPUs (AMD EPYC)."]}}